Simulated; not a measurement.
{"formula": "Th2N2Te", "space_group": "I4/mmm", "property": "Seebeck coefficient against doping and temperature", "of": {"carriers": "electrons"}, "method": {"name": "Boltzmann equation at a constant relaxation time, on r²SCAN's bands with spin–orbit coupling", "program": "The DFT code and BoltzTraP2 26.3.1", "known_error": "In our only tests with gaps over 1 eV in r²SCAN, on three oxides and TiCoSb, whose gaps reach 2.2 eV, it fell short of all 14 measured coefficients, typically by a third."}, "notes": ["BoltzTraP2 interpolated the bands from 192 k-points that symmetry leaves distinct, and misses further points near the edges by about 1 meV.", "Each mass is that of one parabolic band with as many electrons and the same conductivity or Seebeck coefficient.", "The values without an axis are for grains of all orientations side by side.", "While one sign of carrier conducts, the coefficient depends on how the relaxation time changes with energy, and not on its length. The second set of values has scattering in proportion to the density of states, which in doped crystals missed measurements by more, nearly always falling short, and sometimes had the wrong sign.", "Doping only moves the Fermi level in the static crystal's bands, which is crude at 10²¹ per cm³. Phonon drag and polarons are left out, and whether the crystal can be so doped or so heated isn't calculated.", "The remaining notes are on the crystal's structure and ground state.", "The gap in r²SCAN is typically 20 to 30% too narrow, by our tests.", "With spin–orbit coupling a gap in r²SCAN is usually too narrow, so it needn't be nearer the real one than the gap without."], "caution": "Some of these results are doubtful; see the notes after them.", "structure": {"cell": {"a": 4.103, "c": 13.177}, "sites": [["Th", "4e", 0, 0, 0.3364], ["N", "4d", 0, 0.5, 0.25], ["Te", "2a", 0, 0, 0]], "relaxed_in": "r²SCAN", "starting_structure": "a measured one from the Crystallography Open Database"}, "values": {"net_doping_per_cm3": [1e+18, 1e+19, 1e+20, 1e+21], "seebeck_coefficient_microvolt_per_K": {"300 K": [-693, -496, -301, -130], "600 K": [-778, -580, -382, -190], "900 K": [-815, -616, -418, -221]}, "seebeck_coefficient_with_scattering_by_density_of_states_microvolt_per_K": {"300 K": [-636, -439, -252, -137], "600 K": [-773, -574, -379, -199], "900 K": [-813, -616, -419, -222]}, "seebeck_coefficient_by_axis_microvolt_per_K": {"a": {"300 K": [-699, -501, -306, -135], "600 K": [-783, -584, -387, -194], "900 K": [-818, -619, -421, -223]}, "c": {"300 K": [-658, -460, -264, -85], "600 K": [-732, -534, -336, -146], "900 K": [-778, -580, -383, -192]}}, "conductivity_over_relaxation_time_1e18_per_ohm_m_s": {"300 K": [0.014, 0.14, 1.3, 11], "600 K": [0.012, 0.12, 1.2, 11], "900 K": [0.012, 0.12, 1.2, 12]}, "conductivity_over_relaxation_time_by_axis_1e18_per_ohm_m_s": {"a": {"300 K": [0.018, 0.18, 1.7, 15], "600 K": [0.016, 0.16, 1.6, 16], "900 K": [0.016, 0.16, 1.6, 17]}, "c": {"300 K": [0.0054, 0.053, 0.5, 3.3], "600 K": [0.0033, 0.032, 0.32, 2.6], "900 K": [0.0027, 0.027, 0.26, 2.4]}}, "undoped_seebeck_coefficient_microvolt_per_K": {"900 K": 614}, "undoped_seebeck_coefficient_with_scattering_by_density_of_states_microvolt_per_K": {"900 K": 936}, "undoped_seebeck_coefficient_by_axis_microvolt_per_K": {"a": {"900 K": 587}, "c": {"900 K": 814}}, "undoped_conductivity_over_relaxation_time_1e18_per_ohm_m_s": {"900 K": 0.00021}, "undoped_conductivity_over_relaxation_time_by_axis_1e18_per_ohm_m_s": {"a": {"900 K": 0.00028}, "c": {"900 K": 7.6e-05}}, "undoped_carriers_of_each_sign_per_cm3": {"900 K": 3600000000000000.0}, "fermi_level_above_the_conduction_band_bottom_eV": {"300 K": [-0.14, -0.08, -0.02, 0.06], "600 K": [-0.35, -0.23, -0.11, 0.03], "900 K": [-0.56, -0.38, -0.2, 0.0]}, "conductivity_mass_in_electron_masses": {"300 K": [2.0, 2.1, 2.1, 2.6], "600 K": [2.4, 2.4, 2.4, 2.5], "900 K": [2.4, 2.4, 2.4, 2.4]}, "seebeck_mass_in_electron_masses": {"300 K": [4.7, 4.7, 4.8, 5.0], "600 K": [4.5, 4.5, 4.5, 4.4], "900 K": [4.0, 4.0, 4.0, 3.8]}, "highest_power_factor_over_relaxation_time_1e10_W_per_m_K2_s": {"300 K": 19, "600 K": 41, "900 K": 58}, "doping_at_that_power_factor_per_cm3": {"300 K": 7e+20, "600 K": 1e+21, "900 K": 1e+21}, "seebeck_coefficient_at_that_power_factor_microvolt_per_K": {"300 K": -156, "600 K": -190, "900 K": -221}, "gap_of_these_bands_eV": 1.76}, "ground_state": {"method": "r²SCAN", "program": "dft", "energy_above_hull_meV_per_atom": 0, "magnetic_order": "none"}, "notes_on_the_results": {"notes": ["The bands have a gap of 1.76 eV, against a gap of 2.04 eV without spin–orbit coupling. r²SCAN puts empty f bands too low and filled ones too high, so these results would be unreliable if the narrow f bands of Th lay near a band edge, which this calculation doesn't tell.", "Within 0.3 eV of their bottom, the conduction bands have minima at Γ (one valley), at a point near k = (0.39, 0.38, 0.99) (4 valleys) and at the zone-boundary point k = (0, 0, 1) (one valley, 0.19 eV higher). Here k is in the reciprocal axes of the conventional cell. Valleys with a barrier of under 15 meV between them count as one.", "The undoped values hang on the gap, and the coefficient above all on the assumption that electrons and holes have the same relaxation time. At 900 K they hold only for a perfect crystal, since a real one's defects can outnumber so few carriers. At 900 K the coefficient can be tens of μV/K off, since the sums count no state over 18 kT from the Fermi level. At 300 and 600 K the gap is too wide for the sums to give them.", "The highest power factor is sought among the dopings of 10¹⁷ to 10²¹ per cm³ that give the coefficient the carriers' own sign, and leave the Fermi level within 0.5 eV of the gap. At 600 and 900 K it is still rising at one of those limits."]}, "run_times": {"this_property": ["r²SCAN+SOC single point with band energies, 2 runs (5 atoms, 100 k-points): 15 s (bands at 41 k-points) and 16 s (bands at 48 k-points) on 4 vCPUs (AMD EPYC).", "r²SCAN+SOC single point with band energies (5 atoms, 100 k-points, bands at 139 k-points): 13 s on 16 vCPUs (AMD EPYC).", "BoltzTraP2, band interpolation and Boltzmann transport (5 atoms, 5 bands, 192 irreducible k-points): 4 s on 4 vCPUs (Intel Xeon).", "BoltzTraP2, band interpolation and search for valleys (5 atoms, 5 bands, 192 irreducible k-points): 4 s on 4 vCPUs (Intel Xeon).", "Together these used 6.1 vCPU-minutes."]}}